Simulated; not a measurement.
{"formula": "CdZn3S4", "space_group": "P-43m", "property": "point defect", "of": {"defect": "Yb on Cd's site"}, "method": {"name": "r²SCAN supercell at one k-point, searched from several starting structures in PBEsol, corrected for its size, and set against HSE06's band edges", "program": "VASP 6.6.1, with our DFT code for the band edges and the permittivity, and pydefect 0.10.1 for the correction", "known_error": "Levels of a 4f shell weren't checked against measurement, but in r²SCAN Eu's lay 1.1 and 2.9 eV nearer the valence band, in two crystals, than an empirical model of spectra puts them; formation energies were 0.5 eV off for Schottky and Frenkel pairs, nearly all in halides, and a like calculation of neutral oxygen vacancies was 0.8 eV off."}, "notes": ["An electron that might trap itself beside it wasn't sought. Only the nearest neighbours are listed, so longer bonds may be left out.", "The remaining notes are on the crystal's structure and ground state.", "The gap in r²SCAN is typically 20 to 30% too narrow, by our tests."], "caution": "Some of these results are doubtful; see the notes after them.", "values": {"stable_charges": null, "transition_levels": null, "formation_energy_with_fermi_level_at_valence_band_top_eV": null, "formation_energy_with_fermi_level_in_mid_gap_eV": null}, "structure": {"cell": {"a": 5.511}, "sites": [["Cd", "1a", 0, 0, 0], ["Zn", "3c", 0, 0.5, 0.5], ["S", "4e", 0.2625, 0.2625, 0.2625]], "relaxed_in": "r²SCAN", "starting_structure": "a calculated one from the Materials Project"}, "ground_state": {"method": "r²SCAN", "program": "our DFT code", "energy_above_hull_meV_per_atom": 18, "magnetic_order": "none"}, "notes_on_the_results": {"notes": ["Charges from +4 to −2 were calculated, in a supercell of 48 atoms whose images lie 9.5 Å apart. There, at one mean-value k-point, away from Γ, VASP relaxed 20 defect structures with PBEsol, and then, with r²SCAN, the best at each charge that the defect held. A relaxation stops, often at its first step in the second functional, once it is predicted to gain under 4 meV more in the first or 8 meV in the second, and that gain is counted. One that runs out of steps may have up to 50 meV left. The size correction (after Kumagai and Oba) uses a static permittivity of 8.8.", "The band edges are HSE06's, by our DFT code, 2.9 eV apart. Aligned by the mean electrostatic potential, HSE06's valence-band top lies 0.44 eV below r²SCAN's, and its conduction-band bottom 0.20 eV above r²SCAN's, whose gap is 2.30 eV with the supercell's settings. Unless it is said below, a deep level stays put while those edges move, so its depth changes by that edge's shift.", "The defect's levels aren't settled, since at a charge of +4, +3, +1 and −2 a run didn't finish or didn't settle.", "The study goes on without counting those runs of the defect, so none of the numbers below is settled. That leaves no calculated state at a charge of +4, +3 and −2, though one there may be stable. It may lie far lower, so any formation energy below may be far too high, and any charge beyond those that were calculated is a guess. As the Fermi level rises through the gap, the defect's charge goes from +1 to 0. (+1/0) lies 1.22 eV above the valence-band top and 1.72 eV below the conduction-band bottom.", "At a charge of 0, it has 4 S at 2.60 Å, where Cd had 4 S at 2.51 Å. At a charge of +1, with one unpaired electron and 75% of the atoms' spin on one Yb, it has 4 S at 2.55 Å, where Cd had 4 S at 2.51 Å.", "Formation energy, not settled: 1.25 eV with the Fermi level in mid-gap (0.03 eV at the valence-band top and 1.25 eV at the conduction-band bottom), under the conditions of growth that favour the defect most, with chemical potentials, counted from the elements at 0 K, of −3.30 eV for Yb and 0.00 eV for Cd, in equilibrium with solid CdS from the Materials Project and solid YbS from the Materials Project. These energies put the crystal 18 meV per atom above its competing phases of other formulas, which is within the functional's error, so it is taken as level with them, which narrows the chemical potentials' range or fixes them.", "At a charge of +1 the defect can capture an electron from the conduction-band bottom, which frees 1.72 eV. Its luminescence isn't settled, since its levels aren't, so these numbers are only for information. The atoms then move, by 1.1 amu^½ Å in mass-weighted distance, and give 0.21 eV to phonons, so the emission peaks at 1.51 eV. Of that relaxation, 0.12 eV is the correction for the cell's size, mostly for the ions' polarisation beyond it. The motion and its forces are only those within the cell. By the forces that set off that motion, the phonons' mean energy is 37 meV, and so the Huang–Rhys factor is 5.7. That makes the band 0.21 eV wide at half its height in the cold, and 0.27 eV at 300 K. The two states' parabolas cross 2.7 eV up, which is the classical barrier to capture without light. Any error in HSE06's gap passes into these energies.", "At a charge of +4, +3, +1 and −2 at least one starting structure didn't settle, or rearranged the whole cell, and is left out. Where Yb has a partly filled d or f shell, its levels are less sure, since r²SCAN misplaces such a shell. Spin–orbit coupling is left out, though it is strong in the f shell of Yb."]}, "run_times": {"this_property": ["Our DFT code, r²SCAN single point (8 atoms, 54 k-points): 9 s on 4 vCPUs (Intel Xeon).", "Our DFT code, HSE06 single point with band energies (8 atoms, 54 k-points, bands at 1 k-point): 18 s on 16 vCPUs (AMD EPYC).", "Our DFT code, r²SCAN single point with band energies (8 atoms, 108 k-points, bands at 4 k-points): 9 s on 4 vCPUs (AMD EPYC).", "Our DFT code, r²SCAN DFPT Γ-point phonons, permittivity and Born charges with their ground state (8 atoms, 5×5×5 k-mesh, further k-points of its own for the field's response): 16 s on 16 vCPUs (AMD EPYC).", "pydefect, finite-size charge corrections, 17 runs: 2 to 3 s each on 4 vCPUs (AMD EPYC), summing to 44 s.", "Its runs, timed or not, include those on the perfect crystal, and any on an element, but not those behind its hull of competing phases."]}}